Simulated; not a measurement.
{"formula": "TlAsI4", "space_group": "C2/c", "property": "electric field gradients and quadrupole couplings", "method": {"name": "r²SCAN+rVV10", "program": "dft", "known_error": "In our tests on 74 crystals, 83 quadrupole couplings of various elements lay typically 10% from the measured ones, and within 25% four times in five, though small ones can be far off."}, "notes": ["The gradients are for atoms at rest. Vzz is the tensor's principal value of largest size. A coupling is the size of eQVzz/h, for the isotope's tabulated quadrupole moment Q (Stone, IAEA, INDC(NDS)-0833, 2021). A site's number counts its element's sites in the structure's order.", "Spin–orbit coupling is left out, which can move the gradients at and beside Tl and I. In our tests it moved some heavy elements' by next to nothing, and Bi's in Bi₂Se₃ by over half.", "We haven't compared a gradient at Tl with measurement, so the known error doesn't cover it.", "The remaining notes are on the crystal's structure and ground state.", "Without spin–orbit coupling, the gap in r²SCAN+rVV10 of a halide of Tl or Pb is typically about 10% too narrow.", "With spin–orbit coupling a gap in r²SCAN+rVV10 is usually too narrow, so it needn't be nearer the real one than the gap without."], "values": {"sites": {"Tl": {"Vzz_1e21_V_per_m2": -10.7, "asymmetry": 0.27}, "As": {"Vzz_1e21_V_per_m2": 2.68, "asymmetry": 0.31, "isotope": "75As", "quadrupole_coupling_size_MHz": 20.1, "highest_NQR_line_MHz": 10.2}, "I1": {"Vzz_1e21_V_per_m2": -34.6, "asymmetry": 0.64, "Vzz_axis": "at 90° to its shortest bond (to As)", "isotope": "127I", "quadrupole_coupling_size_MHz": 576, "highest_NQR_line_MHz": 162}, "I2": {"Vzz_1e21_V_per_m2": 60.0, "asymmetry": 0.23, "Vzz_axis": "towards a neighbouring As", "isotope": "127I", "quadrupole_coupling_size_MHz": 999, "highest_NQR_line_MHz": 296}}}, "structure": {"cell": {"a": 10.82, "b": 15.517, "c": 7.337, "beta": 110.8}, "sites": [["Tl", "4e", 0, 0.2517, 0.25], ["As", "4e", 0, 0.9271, 0.25], ["I", "8f", 0.1608, 0.0669, 0.1601], ["I", "8f", 0.1746, 0.1956, 0.7136]], "relaxed_in": "r²SCAN+rVV10", "starting_structure": "a calculated one from the Alexandria database"}, "ground_state": {"method": "r²SCAN+rVV10", "program": "dft", "energy_above_hull_meV_per_atom": 82, "magnetic_order": "none"}, "notes_on_the_results": {"notes": ["By Löwdin's projections, I1's p orbital along the axis of Vzz holds 1.87 electrons, and the two across it 1.63 each on average; I2's p orbital along the axis of Vzz holds 1.44 electrons, and the two across it 1.87 each on average. These counts move charge from anions to cations, so they compare only between sites with like neighbours, and to about 0.03 electron. In our tests such counts followed large changes of a gradient, but not always those of about 10%."]}, "run_times": {"this_property": ["r²SCAN+rVV10 single point with electric field gradients (12 atoms, 80 k-points): 23 s on 16 vCPUs (Intel Xeon).", "r²SCAN+rVV10 single point (12 atoms, 80 k-points): 26 s on 16 vCPUs (Intel Xeon).", "Together these used 13 vCPU-minutes."]}}